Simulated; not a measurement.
{"formula": "CoCuZnGa", "space_group": "P4mm", "property": "altermagnetism and spin splitting", "method": {"name": "r²SCAN", "program": "dft", "known_error": "Its classing of a given order agreed with a second analysis for all 137 antiferromagnets in our tests, so it is as sure as the calculated order and structure."}, "notes": ["In the calculated order, spins are opposed in half of the Co–Co pairs at 2.94 Å and in all at 4.16 Å. The real crystal's pattern can be another.", "The remaining notes are on the crystal's structure and ground state.", "r²SCAN puts the magnetic metals Cr, Fe and Co too low in energy beside many of their compounds, so one that has been made can seem unstable, most of all where that element is among its competing phases.", "r²SCAN can give a metal moments that are too large, or that the real one lacks, and can choose the wrong order."], "caution": "The crystal's structure or ground state is in some doubt; see the notes after the results.", "values": {"is_altermagnet": false, "largest_spin_moment_within_a_sphere_μB": 1.14}, "structure": {"cell": {"a": 2.945, "c": 5.673}, "sites": [["Co", "1a", 0, 0, 0], ["Cu", "1a", 0, 0, 0.4939], ["Zn", "1b", 0.5, 0.5, 0.7496], ["Ga", "1b", 0.5, 0.5, 0.2277]], "relaxed_in": "r²SCAN", "starting_structure": "a calculated one from the Alexandria database"}, "ground_state": {"method": "r²SCAN", "program": "dft", "energy_above_hull_meV_per_atom": 73, "magnetic_order": "antiferromagnetic"}, "notes_on_the_results": {"notes": ["It isn't an altermagnet, since a translation takes one spin's atoms to the other's, which makes the two spins' bands the same at every k-point. None of the orders that were searched is one.", "The remaining notes are on the crystal's structure and ground state.", "In its magnetic order, a distortion strains the crystal by up to 2.9%, which is averaged out in the structure that is given."]}}